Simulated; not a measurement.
{"formula": "ScBO3", "space_group": "R-3c", "property": "point defect", "of": {"defect": "interstitial O"}, "method": {"name": "r²SCAN supercell at one k-point, searched from several starting structures in PBEsol, corrected for its size, and set against HSE06's band edges", "program": "VASP 6.6.1, with our DFT code for the band edges and the permittivity, our DFT code for the search for higher spins, and pydefect 0.10.1 for the correction", "known_error": "This sort of defect wasn't checked systematically, but donors' levels deeper than 0.1 eV were 0.4 eV from measured ones on average, and anion vacancies' 0.6 eV; formation energies were 0.5 eV off for Schottky and Frenkel pairs, nearly all in halides, and a like calculation of neutral oxygen vacancies was 0.8 eV off."}, "notes": ["Charges from +2 to −2 were calculated, in a supercell of 80 atoms whose images lie 9.5 Å apart. There, at one mean-value k-point, away from Γ, VASP relaxed 16 defect structures with PBEsol, and then, with r²SCAN, the best at each charge that the defect held. A relaxation stops, often at its first step in the second functional, once it is predicted to gain under 4 meV more in the first or 8 meV in the second, and that gain is counted. One that runs out of steps may have up to 50 meV left. The size correction (after Kumagai and Oba) uses a static permittivity of 12.6 to 13.4 by axis.", "The remaining notes are on the crystal's structure and ground state.", "The gap in r²SCAN is typically 20 to 30% too narrow, by our tests."], "caution": "Some of these results are doubtful; see the notes after them.", "structure": {"cell": {"a": 4.763, "c": 15.302}, "sites": [["Sc", "6b", 0, 0, 0], ["B", "6a", 0, 0, 0.25], ["O", "18e", 0.2893, 0, 0.25]], "relaxed_in": "r²SCAN", "starting_structure": "a measured one from the Crystallography Open Database"}, "values": {"host_band_gap_eV": 6.3, "stable_charges": null, "transition_levels": [{"charges": "+2/+1", "above_valence_band_eV": null, "below_conduction_band_eV": null}, {"charges": "+1/0", "above_valence_band_eV": 1.12, "below_conduction_band_eV": 5.18}, {"charges": "0/-2", "above_valence_band_eV": 2.54, "below_conduction_band_eV": 3.76}], "formation_energy_with_fermi_level_at_valence_band_top_eV": {"+2": null, "+1": 2.52, "0": 3.63, "-1": 6.36, "-2": 8.71}, "formation_energy_with_fermi_level_in_mid_gap_eV": 2.41, "growth_for_these_energies": {"favours_the_defect": "most", "chemical_potentials_from_elements_at_0_K_eV": {"O": -1.1}, "in_equilibrium_with": ["O₂ gas at 1000 K and 1 bar"]}, "opposite_growth": {"chemical_potentials_from_elements_at_0_K_eV": {"O": -4.38}, "in_equilibrium_with": ["solid Sc₂O₃ from the Materials Project", "solid B₆O from the Materials Project"], "adds_to_formation_energy_eV": 3.28}, "unpaired_electrons": {"+2": null, "+1": 1, "0": 0, "-2": 0}}, "ground_state": {"method": "r²SCAN", "program": "our DFT code", "energy_above_hull_meV_per_atom": 0, "magnetic_order": "none"}, "notes_on_the_results": {"notes": ["Aligned by the mean electrostatic potential, HSE06's valence-band top lies 0.82 eV below r²SCAN's, and its conduction-band bottom 0.64 eV above r²SCAN's, whose gap is 4.84 eV with the supercell's settings. Unless it is said below, a deep level stays put while those edges move, so its depth changes by that edge's shift.", "The level (0/−2) takes more than one electron at once (negative U), and there the charge −1 lies 0.18 eV higher.", "At a charge of −2, it has 1 B at 1.45 Å and 2 Sc at 2.12 to 2.17 Å, and one O atom has moved 0.9 Å away from it. At a charge of 0, it has 1 B at 1.39 Å, 1 O at 1.44 Å and 1 Sc at 2.15 Å, and one O atom has moved 0.8 Å away from it. At a charge of +1, with one unpaired electron and 64% of the atoms' spin on two O, it has 1 O at 1.37 Å and 1 B at 1.49 Å. At a charge of +2, it has 1 O at 1.35 Å and 1 B at 1.50 Å.", "From its element at 0 K, whatever else that would form, it costs 1.10 eV less.", "Where a closed shell's last filled and first empty orbitals lay close in energy and were at least partly localised, our DFT code relaxed it in r²SCAN both without spin and as a triplet. For the charge of +2, where they lay 0.23 eV apart, the triplet lies 0.76 eV higher than the closed shell once the spread carriers have moved with the band edges (0.06 eV lower before). So the spin at +2 is unsure in r²SCAN. No state with opposed spins and no net moment was sought.", "At a charge of 0 the defect can capture an electron from the conduction-band bottom, which frees 3.58 eV. Its luminescence isn't settled, since with the atoms held the charge of −1 didn't stay on the defect, so these numbers are only for information. The atoms then move, and give 3.51 eV to phonons, so the emission peaks at 0.06 eV. Of that relaxation, 0.23 eV is the correction for the cell's size, mostly for the ions' polarisation beyond it. The motion and its forces are only those within the cell. By the forces that set off that motion, the phonons' mean energy is 8 meV, and so the Huang–Rhys factor is 421. That makes the band 0.40 eV wide at half its height in the cold, and 1.01 eV at 300 K. The two states' parabolas cross 0.00 eV up, which is the classical barrier to capture without light. Any error in HSE06's gap passes into these energies. This capture is at the level (0/−1), 2.72 eV above the valence-band top and 3.58 eV below the conduction-band bottom. That isn't among the levels above, since the state at a charge of −1 seems to miss being stable by 0.18 eV (which isn't settled) where it comes nearest. In that state, with one unpaired electron and 52% of the atoms' spin on one O, it has 1 B at 1.49 Å and 2 Sc at 2.11 to 2.16 Å.", "This method gives each carrier all of its band edge's move from r²SCAN to HSE06, or none of it, though a carrier may really take a part. Carriers that several atoms near the defect share are given none, which may leave the calculated state too low at a charge of +2 and +1. So the energy at a charge of +2 turns on that, and isn't settled. That leaves the list of stable charges and the level (+2/+1) unsettled.", "These numbers aren't settled, and are only for information. The charges that came out stable are +2, +1, 0 and −2. With the Fermi level at the valence-band top, the formation energy came out at 2.11 eV at a charge of +2. Counted from the valence-band top, the runs put the level (+2/+1) at 0.41 eV.", "O₂ is taken as no richer than at 1000 K and 1 bar, and all else is at 0 K. With the Fermi level less than 1.94 eV below the conduction-band bottom its energy is below zero, so it would form until it had pushed the Fermi level back.", "By this method, the last hole at a charge of +2 is bound hardly more deeply, if at all, than one that traps itself in the perfect crystal, which gains 0.74 eV with its self-interaction avoided. So it may belong or pass to the host, and that charge may not be stable. Each charge's spin was chosen in PBEsol, unless a triplet was run as above, and at a k-point that splits degenerate levels, so a higher one may be the true one. Only its likeliest places were calculated, so a lower one may have been missed. Only the nearest neighbours are listed, so longer bonds may be left out. HSE06 often makes so wide a gap too narrow, by a few tenths of an eV or, in the widest, by over 2 eV, so levels may lie further from one edge or both than is given, and one just inside the true gap may be missed. The edges' error also passes into the formation energies of charged states, and of those with a shallow or localised carrier."]}, "run_times": {"this_property": ["Our DFT code, r²SCAN single point (10 atoms, 108 k-points): 5 s on 4 vCPUs (AMD EPYC).", "Our DFT code, HSE06 single point with band energies (10 atoms, 4×4×4 k-mesh, bands at 1 k-point): 11 s on 16 vCPUs (AMD EPYC).", "Our DFT code, r²SCAN single point with band energies (10 atoms, 196 k-points, bands at 4 k-points): 7 s on 4 vCPUs (AMD EPYC).", "Our DFT code, r²SCAN DFPT Γ-point phonons, permittivity and Born charges with their ground state (10 atoms, 108 k-points, further k-points of its own for the field's response): 11 s on 16 vCPUs (AMD EPYC).", "pydefect, finite-size charge corrections, 18 runs: 2 to 4 s each on 4 vCPUs, summing to 57 s.", "Our DFT code, r²SCAN relaxation of a supercell's atoms, to compare its spins, 2 runs (81 atoms, 1 k-point): 22 s (2 steps) and 3.4 min (spin-polarised, 4 steps) on 4 vCPUs.", "Its runs, timed or not, include those on the perfect crystal, and any on an element, but not those behind its hull of competing phases."]}}